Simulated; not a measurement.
{"material": "amorphous SiO₂/largely crystalline HfO₂ with an oxide layer of 75% Gd and 25% Be", "family": "dipole layers between amorphous silica and largely crystalline hafnia", "design": {"dopant": "Be", "codopant": "Gd", "share": 75}, "added_cations_1e14_per_cm2": {"Be": 1.81, "Gd": 5.44}, "method": "Learned potentials made this structure. NEP89 quenched the two films, and PET-MAD relaxed them, and then, with every mass set to 25 u, melted the middle of the stack at 5000 K, held it at 3200 K for 4.5 ps, cooled it to 1400 K in 9 ps and then to 100 K, and relaxed it. r²SCAN in VASP at 420 eV (PAW, Γ point, dipole correction) then relaxed it for up to 12 steps, towards 0.12 eV/Å. Atoms tagged 0 stayed where the potentials put them, and those tagged 2 moved as one body. A threshold shift is the vacuum step of a blank, which is the same stack with a layer of HfO₂, less this stack's. The learned potential is poor for open 4f shells, so it melted Y in place of Gd, and only the DFT relaxation tells the two apart. There Gd is trivalent, with its 4f electrons held in the core, so their levels are left out of the gap. Our DFT code has no PAW file of Eu, Gd or Yb with 4f in the core, so VASP calculated these cells. The undoped ones are our DFT code's.", "check_against_measurements": "This method missed its check: for six elements, differences between mean shifts were 0.32 V off, where 0.25 was allowed and predicting no change gives 0.44. That supports a large change's direction, and not its size. The other quantities are unchecked. No measured shift was compared for Be. Measured with Gd alone, in other stacks: about −0.35 V from a cap of unknown dose, though +0.11 V without the gate's silicon overlayer (Caraveo-Frescas et al., Applied Physics Letters, 2012).", "limits": "There is no silicon channel, gate metal or fixed charge, and the layer was put at the interface by hand. The potentials have no explicit long-range electrostatics. PET-MAD's energies favour large dipoles more than r²SCAN's do, so it probably exaggerates differences between layers. The slab's free faces can set its gap. The melt's height is fixed by an assumed volume for each oxide, which the added thickness mostly repeats.", "note": "This is one small glass. Its step scatters from glass to glass by 0.6 to 1.2 V, depending on the layer, so only the mean of many is a prediction. A state's shares are of its weight inside VASP's PAW spheres, and another division would give other shares.", "zero_of_the_shifts": "The blank only adds HfO₂ to HfO₂, which should shift nothing, yet its vacuum step lies 0.26 ± 0.05 V from that of the stack with no layer, for an unknown cause. So the zero of these shifts is unsure by about that much, and those from the blank were mostly more negative than the measured ones.", "threshold_shift_of_all_cells_V": {"mean": -0.339, "standard_error": 0.062, "cells": 125, "mean_from_the_stack_with_no_layer": -0.072}, "r2SCAN": {"vacuum_step_hafnia_less_silica_eV": -2.259, "slab_gap_eV": 3.776, "highest_filled_state_shares": {"Si": 0.01, "O": 0.98, "Hf": 0.01, "Gd": 0.0, "Be": 0.01}, "lowest_empty_state_shares": {"Si": 0.0, "O": 0.15, "Hf": 0.85, "Gd": 0.0, "Be": 0.0}, "threshold_shift_V": 0.481, "largest_force_left_eV_per_angstrom": 0.213, "dopants": {"Be": {"effective_coordination_number": 3.29, "oxygen_bond_angstrom": 1.574, "share_of_its_oxygens_on_Si": 0.57, "share_of_its_oxygens_on_Hf": 0.71}, "Gd": {"effective_coordination_number": 5.1, "oxygen_bond_angstrom": 2.276, "share_of_its_oxygens_on_Si": 0.28, "share_of_its_oxygens_on_Hf": 0.76}}, "Si_O_Si_bridges": 41, "oxygens_on_one_Si": 14, "O_O_bonds": 0}, "structure_from_the_learned_potentials": {"cell_angstrom": [10.5, 10.5, 29.0], "elements": "Si O O Si O O O O O O O O O O Si O O O O Si O Si O Si O O O Si O O Si O Si Si O O O O O Si O O Si Si Si Si Si O O O O O O Si Si O O O Si Si Si Si O O O O O O Si Si O O O O O Hf O O Hf Hf O O O Hf Hf O Hf O Hf O O Hf O O O O O O O O O O Hf Hf O Hf O Hf Hf Hf O O Hf O O O O O O O O Hf O O O O O O Hf O O Hf O Hf Hf O Hf O Hf Hf Hf O O O Gd O O O Gd Be O Gd Gd O O O O O O Gd Gd O Be", "tags": "0110000011001011011111110101001001100110111010111110011011000011000001101222211212122212221112222212212111211111211122111211212112221111222121221111111111111111111", "positions_angstrom": [[5.218, 5.362, 7.993], [2.785, 6.633, 14.433], [8.351, 3.648, 9.426], [4.324, 3.213, 6.104], [1.137, 1.319, 5.92], [6.629, 0.207, 6.123], [0.399, 10.289, 8.074], [4.559, 6.758, 7.434], [3.18, 3.118, 9.969], [4.482, 8.53, 13.58], [2.836, 3.386, 5.463], [2.194, 7.564, 6.65], [0.827, 8.452, 10.109], [7.838, 1.337, 8.24], [1.633, 2.977, 9.404], [9.371, 6.103, 9.958], [4.456, 1.588, 6.233], [8.924, 8.95, 9.579], [6.285, 6.638, 11.883], [6.392, 1.442, 12.176], [5.158, 5.707, 9.602], [4.455, 9.74, 9.44], [3.963, 0.54, 10.295], [2.152, 2.727, 14.265], [0.028, 6.51, 5.502], [6.112, 10.371, 12.442], [10.154, 7.907, 7.655], [8.531, 7.479, 10.195], [5.563, 3.87, 5.228], [4.366, 4.037, 7.527], [0.724, 1.45, 11.86], [4.326, 9.26, 6.282], [7.028, 4.199, 5.93], [9.56, 4.748, 9.101], [7.127, 7.235, 9.493], [3.38, 8.829, 8.646], [7.637, 2.713, 6.138], [5.138, 8.545, 10.334], [5.037, 2.259, 11.79], [1.472, 2.885, 6.199], [0.247, 6.319, 15.109], [3.651, 2.638, 14.836], [3.696, 7.897, 14.835], [0.607, 7.782, 6.332], [1.428, 5.892, 13.937], [0.201, 0.11, 6.453], [5.947, 9.288, 13.66], [1.208, 2.018, 15.442], [0.35, 10.399, 12.035], [6.91, 2.156, 13.542], [1.639, 4.284, 14.027], [1.792, 2.91, 7.79], [9.182, 0.542, 6.142], [5.811, 7.014, 10.413], [7.377, 2.316, 9.465], [9.522, 5.233, 7.552], [5.753, 2.577, 9.364], [1.1, 1.726, 10.284], [10.381, 8.952, 8.888], [7.81, 1.194, 6.638], [5.103, 0.162, 6.675], [3.623, 8.076, 7.221], [0.511, 4.16, 9.568], [7.502, 1.67, 10.982], [5.194, 0.178, 8.282], [0.514, 9.245, 5.618], [6.644, 5.122, 7.225], [0.252, 3.848, 5.726], [9.777, 5.136, 5.964], [4.432, 2.136, 10.279], [10.061, 2.46, 12.286], [8.309, 4.967, 5.242], [2.963, 9.037, 15.722], [5.439, 8.52, 21.947], [5.44, 5.801, 21.762], [1.942, 7.056, 23.344], [1.941, 5.802, 21.762], [5.237, 2.298, 17.585], [8.991, 5.594, 19.572], [5.437, 1.8, 23.336], [4.684, 7.325, 16.02], [3.687, 0.507, 23.7], [1.894, 2.128, 18.303], [7.188, 9.638, 22.233], [0.189, 4.393, 22.25], [1.936, 3.275, 21.954], [5.336, 5.889, 19.707], [7.185, 2.948, 23.77], [8.936, 1.8, 23.338], [8.938, 3.279, 21.957], [7.488, 1.412, 16.498], [0.024, 8.757, 18.363], [7.134, 9.98, 20.172], [7.188, 8.202, 23.766], [1.932, 0.552, 21.749], [8.942, 5.806, 21.769], [8.935, 0.553, 21.75], [1.94, 8.522, 21.946], [9.062, 4.786, 17.705], [0.186, 2.947, 23.772], [5.437, 0.549, 21.748], [1.495, 7.368, 18.421], [3.688, 4.39, 22.243], [2.111, 0.63, 19.603], [9.367, 2.231, 18.416], [3.656, 3.264, 18.428], [3.69, 8.204, 23.765], [2.024, 5.819, 19.529], [6.04, 6.109, 16.745], [8.827, 5.537, 15.599], [7.058, 1.926, 19.44], [3.667, 4.505, 20.118], [5.439, 7.054, 23.345], [7.169, 4.816, 20.045], [0.251, 4.794, 20.092], [3.846, 1.828, 19.847], [7.185, 0.506, 23.705], [3.692, 5.759, 23.717], [7.734, 7.114, 16.325], [1.793, 9.987, 17.926], [5.422, 9.905, 17.899], [3.689, 9.639, 22.229], [10.338, 8.753, 16.361], [6.184, 7.145, 18.444], [7.19, 5.759, 23.723], [9.343, 7.429, 19.238], [8.94, 8.525, 21.955], [0.185, 10.168, 20.016], [7.504, 2.914, 17.678], [5.439, 3.274, 21.951], [0.197, 5.76, 23.726], [1.935, 1.8, 23.337], [6.952, 4.375, 16.159], [5.482, 0.595, 19.517], [0.234, 8.389, 12.037], [8.165, 5.668, 13.726], [0.19, 9.64, 22.231], [0.184, 0.505, 23.706], [8.942, 7.057, 23.351], [8.729, 0.681, 19.636], [7.188, 4.393, 22.248], [3.656, 9.823, 19.988], [3.686, 2.948, 23.766], [0.193, 8.203, 23.765], [8.633, 3.492, 13.288], [9.497, 3.69, 15.286], [5.013, 4.861, 17.995], [5.892, 10.179, 15.042], [3.605, 8.558, 18.012], [0.186, 7.889, 15.162], [0.659, 8.771, 14.032], [7.218, 9.417, 16.7], [5.57, 1.827, 15.369], [7.133, 8.242, 13.847], [8.831, 9.958, 18.092], [3.702, 7.035, 19.638], [2.126, 4.63, 17.908], [0.941, 6.514, 12.552], [1.976, 1.806, 12.92], [1.263, 10.294, 15.537], [0.372, 3.302, 17.166], [8.794, 7.727, 11.811], [7.465, 6.995, 12.894]]}, "structure_after_r2SCAN": {"cell_angstrom": [10.5, 10.5, 29.0], "elements": "Si O O Si O O O O O O O O O O Si O O O O Si O Si O Si O O O Si O O Si O Si Si O O O O O Si O O Si Si Si Si Si O O O O O O Si Si O O O Si Si Si Si O O O O O O Si Si O O O O O Hf O O Hf Hf O O O Hf Hf O Hf O Hf O O Hf O O O O O O O O O O Hf Hf O Hf O Hf Hf Hf O O Hf O O O O O O O O Hf O O O O O O Hf O O Hf O Hf Hf O Hf O Hf Hf Hf O O O Gd O O O Gd Be O Gd Gd O O O O O O Gd Gd O Be", "tags": "0110000011001011011111110101001001100110111010111110011011000011000001101222211212122212221112222212212111211111211122111211212112221111222121221111111111111111111", "positions_angstrom": [[5.218, 5.362, 7.993], [2.58, 6.936, 14.308], [8.338, 3.674, 9.405], [4.324, 3.213, 6.104], [1.137, 1.319, 5.92], [6.629, 0.207, 6.123], [0.399, 10.289, 8.074], [4.559, 6.758, 7.434], [3.154, 3.202, 9.957], [4.344, 8.788, 13.48], [2.836, 3.386, 5.463], [2.194, 7.564, 6.65], [0.815, 8.543, 10.142], [7.838, 1.337, 8.24], [1.615, 3.052, 9.391], [9.265, 6.135, 9.953], [4.456, 1.588, 6.233], [8.909, 8.976, 9.543], [6.212, 6.639, 11.825], [6.332, 1.564, 12.161], [5.127, 5.705, 9.594], [4.421, 9.779, 9.44], [3.916, 0.61, 10.251], [2.027, 2.992, 14.23], [0.028, 6.51, 5.502], [6.076, 10.499, 12.407], [10.154, 7.907, 7.655], [8.43, 7.522, 10.137], [5.563, 3.87, 5.228], [4.366, 4.037, 7.527], [0.619, 1.628, 11.851], [4.326, 9.26, 6.282], [7.028, 4.199, 5.93], [9.532, 4.785, 9.1], [7.028, 7.32, 9.423], [3.38, 8.829, 8.646], [7.637, 2.713, 6.138], [5.082, 8.595, 10.365], [4.975, 2.357, 11.753], [1.472, 2.885, 6.199], [0.093, 6.533, 15.094], [3.516, 2.931, 14.821], [3.48, 8.205, 14.701], [0.607, 7.782, 6.332], [1.237, 6.137, 13.87], [0.201, 0.11, 6.453], [5.862, 9.43, 13.619], [1.036, 2.355, 15.392], [0.167, 10.599, 12.059], [6.799, 2.289, 13.539], [1.51, 4.541, 13.975], [1.792, 2.91, 7.79], [9.182, 0.542, 6.142], [5.729, 7.052, 10.372], [7.363, 2.347, 9.438], [9.522, 5.233, 7.552], [5.738, 2.604, 9.328], [1.062, 1.819, 10.289], [10.381, 8.952, 8.888], [7.81, 1.194, 6.638], [5.103, 0.162, 6.675], [3.623, 8.076, 7.221], [0.505, 4.245, 9.554], [7.471, 1.779, 10.992], [5.194, 0.178, 8.282], [0.514, 9.245, 5.618], [6.644, 5.122, 7.225], [0.252, 3.848, 5.726], [9.777, 5.136, 5.964], [4.398, 2.202, 10.236], [10.014, 2.718, 12.234], [8.309, 4.967, 5.242], [2.742, 9.39, 15.533], [5.259, 9.062, 21.788], [5.26, 6.343, 21.604], [1.762, 7.598, 23.185], [1.761, 6.344, 21.604], [5.087, 2.708, 17.58], [8.816, 6.075, 19.422], [5.257, 2.342, 23.177], [4.434, 7.647, 15.913], [3.507, 1.049, 23.542], [1.772, 2.6, 18.199], [7.008, 10.18, 22.074], [0.009, 4.935, 22.091], [1.756, 3.817, 21.795], [5.172, 6.415, 19.547], [7.006, 3.49, 23.611], [8.756, 2.342, 23.18], [8.759, 3.821, 21.798], [7.336, 1.786, 16.46], [-0.137, 9.22, 18.246], [6.941, 10.482, 19.992], [7.008, 8.744, 23.608], [1.752, 1.094, 21.59], [8.763, 6.348, 21.61], [8.756, 1.095, 21.591], [1.761, 9.064, 21.787], [8.862, 5.176, 17.612], [0.006, 3.489, 23.613], [5.257, 1.091, 21.59], [1.301, 7.826, 18.352], [3.509, 4.932, 22.084], [1.934, 1.093, 19.459], [9.25, 2.661, 18.304], [3.504, 3.728, 18.338], [3.51, 8.746, 23.606], [1.866, 6.285, 19.408], [5.831, 6.454, 16.565], [8.627, 5.81, 15.485], [6.941, 2.429, 19.33], [3.52, 5.013, 19.99], [5.26, 7.596, 23.186], [6.991, 5.374, 19.926], [0.078, 5.302, 19.954], [3.658, 2.327, 19.766], [7.006, 1.048, 23.546], [3.512, 6.301, 23.559], [7.563, 7.378, 16.227], [1.581, 10.45, 17.778], [5.168, 10.459, 17.756], [3.51, 10.181, 22.07], [10.141, 9.04, 16.277], [5.947, 7.672, 18.21], [7.01, 6.301, 23.564], [9.11, 7.903, 19.05], [8.76, 9.067, 21.796], [0.023, 10.632, 19.908], [7.396, 3.334, 17.535], [5.259, 3.816, 21.792], [0.017, 6.302, 23.567], [1.756, 2.342, 23.178], [6.749, 4.739, 16.041], [5.307, 1.174, 19.352], [0.037, 8.568, 11.985], [8.085, 5.885, 13.618], [0.011, 10.182, 22.072], [0.004, 1.048, 23.547], [8.762, 7.599, 23.192], [8.573, 1.16, 19.495], [7.008, 4.935, 22.089], [3.473, 10.333, 19.854], [3.507, 3.49, 23.608], [0.014, 8.745, 23.606], [8.451, 3.705, 13.161], [9.235, 3.938, 15.234], [4.876, 5.307, 17.9], [5.862, 10.286, 15.026], [3.426, 9.02, 17.859], [-0.003, 8.103, 15.137], [0.431, 8.912, 13.949], [7.028, 9.563, 16.877], [5.402, 1.94, 15.369], [6.98, 8.325, 13.734], [8.728, 10.43, 17.971], [3.527, 7.508, 19.498], [2.012, 5.111, 17.798], [0.702, 6.693, 12.478], [1.854, 1.961, 12.952], [0.989, 10.61, 15.292], [0.256, 3.743, 17.039], [8.636, 7.836, 11.748], [7.358, 7.135, 12.787]]}, "run_times": ["melt and quench of 2 cells with the learned potential PET-MAD, 64 runs (163 atoms): 2,070 to 7,181 s each on 4 vCPUs (AMD EPYC, Intel Xeon).", "r²SCAN relaxation in VASP, 127 runs (163 atoms): 736 to 7,932 s each on 16 vCPUs (AMD EPYC, Intel Xeon).", "HSE06 single point in VASP, 4 runs (163 atoms): 1,262 to 3,246 s each on 16 vCPUs (AMD EPYC)."]}